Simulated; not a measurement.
{"material": "amorphous Hf₀.₆Si₀.₄O₁.₂₂N₀.₅₂ on monolayer WSe₂", "family": "amorphous insulators on monolayer channels", "design": {"channel": "WSe2", "host": "Hf", "guest": "Si", "share": 0.4, "nitrogen": 0.3}, "what": "one cell of amorphous Hf₀.₆Si₀.₄O₁.₂₂N₀.₅₂", "formula": "Hf24N20O50Si16", "method": "Quenched from the melt with the learned potential PET-MAD, which also gave the vibrations, and relaxed with its cell in r²SCAN (our DFT code). The gap with vibrations is from one snapshot, so its difference from the gap at rest is noisy. A gap is at Γ. It passes over one filled level for every 20 anions, and up to as many empty ones that are spread over fewer than ten atoms. The optical permittivity is from r²SCAN in VASP.", "check_against_measurements": {"summary": "This method failed its check, against 20 barriers for holes by photoemission on MoS₂ and WS₂ of one or more layers. A change of insulator was 1.31 eV off (root mean square), where 0.5 was allowed and predicting no change gives 1.28. The values were 1.0 eV off, and the worst, one each of TiO₂ and ZnO, 2.5 eV. Three changes of channel on silica were 0.95 eV off, against 0.57. Six conduction edges by internal photoemission were from 0.4 eV too low to 1.4 eV too high. These figures are from before hydrogen was tethered to the anions in the melt. The channel's gap, which the barrier for electrons subtracts, is unchecked, as are the density, the permittivity and the bonds.", "properties": {}}, "caveats": ["By our own rule, a cell is partly crystallised if its cations' strongest Bragg peak is over half a perfect crystal's. Glassy ones have 0.15 to 0.4 of it, and some lie between.", "The hybrid's gaps of these glasses can miss those of real films by about 2 eV either way. Silica's is 9.9 eV against a measured 8.9 (Afanas'ev and Stesmans, 2000)."], "quench_ps": 13.8, "partly_crystallised": false, "density_g_cm3": 6.564, "optical_permittivity_zz": 3.983, "gap_ev": {"r2scan": 3.989, "hse06": 4.915, "dielectric_dependent_pbe0": 5.685, "dielectric_dependent_pbe0_with_vibrations": 5.371}, "cations": {"Hf": {"anions_around": 6.042, "median_bond_angstrom": 2.118}, "Si": {"anions_around": 4.0, "median_bond_angstrom": 1.683}}, "largest_force_left_ev_angstrom": 0.046, "structure_from_learned_potential": {"lattice_angstrom": [[11.382, 0.0, 0.0], [0.0, 11.382, 0.0], [0.0, 0.0, 11.382]], "sites_fractional": [["O", 0.8669, 0.0941, 0.1313], ["Hf", 0.8154, 0.3973, 0.5252], ["O", 0.9385, 0.3626, 0.73], ["N", 0.0213, 0.0791, 0.5169], ["Hf", 0.3359, 0.2557, 0.4828], ["O", 0.1897, 0.9039, 0.6376], ["Hf", 0.5507, 0.4894, 0.3565], ["N", 0.5106, 0.3316, 0.4468], ["O", 0.4227, 0.292, 0.6528], ["Si", 0.8311, 0.5058, 0.245], ["O", 0.2449, 0.6915, 0.4909], ["Si", 0.7233, 0.6204, 0.5922], ["O", 0.3372, 0.3655, 0.8659], ["Si", 0.1149, 0.1992, 0.9667], ["O", 0.3108, 0.8159, 0.9392], ["O", 0.9068, 0.6381, 0.8691], ["O", 0.5433, 0.7329, 0.5417], ["Si", 0.9773, 0.7232, 0.1963], ["Hf", 0.5256, 0.9453, 0.2141], ["O", 0.9788, 0.2607, 0.9784], ["O", 0.5551, 0.5916, 0.9876], ["Hf", 0.6922, 0.6071, 0.8869], ["Hf", 0.3374, 0.9875, 0.5473], ["O", 0.7789, 0.7301, 0.5106], ["Si", 0.1583, 0.5736, 0.0849], ["O", 0.8244, 0.9384, 0.9269], ["N", 0.1702, 0.5028, 0.7453], ["N", 0.1831, 0.2419, 0.0913], ["Hf", 0.4628, 0.6106, 0.1291], ["Hf", 0.9544, 0.6652, 0.4869], ["O", 0.1214, 0.5003, 0.2124], ["N", 0.9221, 0.8533, 0.1472], ["Si", 0.5158, 0.7779, 0.4093], ["N", 0.3952, 0.8644, 0.4153], ["O", 0.0215, 0.7069, 0.3289], ["Si", 0.693, 0.8886, 0.9693], ["O", 0.751, 0.4493, 0.8924], ["Si", 0.2001, 0.4103, 0.8613], ["N", 0.451, 0.5137, 0.5923], ["Hf", 0.6019, 0.1751, 0.4121], ["O", 0.4955, 0.6582, 0.3292], ["Hf", 0.2944, 0.8461, 0.7742], ["Si", 0.7558, 0.064, 0.6449], ["N", 0.0805, 0.0545, 0.999], ["O", 0.6739, 0.5292, 0.4901], ["O", 0.8389, 0.1787, 0.6556], ["N", 0.8515, 0.5506, 0.6214], ["Si", 0.265, 0.7929, 0.3945], ["Hf", 0.0355, 0.2038, 0.6693], ["O", 0.2949, 0.6193, 0.0808], ["N", 0.6341, 0.6377, 0.7143], ["O", 0.7417, 0.754, 0.9763], ["O", 0.8325, 0.0096, 0.3298], ["Hf", 0.9369, 0.1788, 0.3842], ["O", 0.6449, 0.9422, 0.0907], ["O", 0.1887, 0.9173, 0.4207], ["O", 0.7723, 0.2547, 0.4046], ["N", 0.0419, 0.0319, 0.2821], ["O", 0.3721, 0.6923, 0.7046], ["O", 0.2409, 0.4078, 0.4747], ["N", 0.4274, 0.9446, 0.6956], ["O", 0.2669, 0.1722, 0.3487], ["O", 0.5548, 0.1104, 0.2648], ["Hf", 0.8859, 0.1036, 0.9605], ["O", 0.7544, 0.1895, 0.8974], ["O", 0.0764, 0.542, 0.5327], ["Hf", 0.2604, 0.55, 0.5951], ["Hf", 0.9906, 0.552, 0.7388], ["Hf", 0.766, 0.9004, 0.4504], ["N", 0.6646, 0.3513, 0.6433], ["O", 0.0045, 0.7215, 0.6536], ["O", 0.6958, 0.0543, 0.512], ["O", 0.4482, 0.7928, 0.1427], ["O", 0.4525, 0.109, 0.4937], ["O", 0.8688, 0.6288, 0.1794], ["Hf", 0.7709, 0.3184, 0.7863], ["Si", 0.1081, 0.9969, 0.8663], ["Hf", 0.0099, 0.9028, 0.6666], ["Si", 0.497, 0.6455, 0.6486], ["O", 0.4653, 0.1167, 0.8543], ["N", 0.6223, 0.8635, 0.3491], ["O", 0.5899, 0.9071, 0.8723], ["O", 0.8239, 0.9377, 0.6389], ["N", 0.8988, 0.5002, 0.382], ["N", 0.0688, 0.8528, 0.8446], ["O", 0.4539, 0.4641, 0.2163], ["O", 0.244, 0.1611, 0.6128], ["N", 0.0042, 0.0629, 0.7749], ["Hf", 0.2751, 0.8186, 0.106], ["Hf", 0.9466, 0.7841, 0.9606], ["Hf", 0.3326, 0.2062, 0.7846], ["Si", 0.9151, 0.9854, 0.2086], ["N", 0.0788, 0.7036, 0.0815], ["O", 0.0438, 0.2852, 0.2898], ["O", 0.6425, 0.0685, 0.7252], ["O", 0.6895, 0.4976, 0.2553], ["N", 0.1283, 0.4672, 0.9848], ["O", 0.8772, 0.4022, 0.1606], ["Hf", 0.1995, 0.1076, 0.2046], ["Hf", 0.0405, 0.361, 0.1155], ["N", 0.1511, 0.2588, 0.8299], ["O", 0.2398, 0.7509, 0.2652], ["Hf", 0.0747, 0.4364, 0.3865], ["Si", 0.5259, 0.38, 0.5978], ["Si", 0.5291, 0.0081, 0.7881], ["Si", 0.0561, 0.9705, 0.4211], ["O", 0.3205, 0.9838, 0.1632], ["O", 0.9652, 0.8645, 0.4702], ["O", 0.2443, 0.0262, 0.8304], ["O", 0.9837, 0.3121, 0.5053]]}, "structure_after_r2scan": {"lattice_angstrom": [[11.116, -0.004, 0.01], [-0.004, 11.562, 0.034], [0.01, 0.034, 11.442]], "sites_fractional": [["O", 0.8635, 0.0922, 0.1315], ["Hf", 0.8207, 0.3989, 0.5322], ["O", 0.9344, 0.3637, 0.7151], ["N", 0.02, 0.0793, 0.5144], ["Hf", 0.3292, 0.2549, 0.4859], ["O", 0.1905, 0.907, 0.6347], ["Hf", 0.5437, 0.4868, 0.361], ["N", 0.5088, 0.3293, 0.4499], ["O", 0.4224, 0.2904, 0.6536], ["Si", 0.8278, 0.5107, 0.247], ["O", 0.2355, 0.6918, 0.486], ["Si", 0.72, 0.6221, 0.5902], ["O", 0.3416, 0.3638, 0.8659], ["Si", 0.1159, 0.2, 0.9687], ["O", 0.3164, 0.8125, 0.9369], ["O", 0.905, 0.6427, 0.8677], ["O", 0.546, 0.7249, 0.5403], ["Si", 0.974, 0.7247, 0.197], ["Hf", 0.5272, 0.9447, 0.2161], ["O", 0.9762, 0.26, 0.9813], ["O", 0.5626, 0.5856, 0.9929], ["Hf", 0.6975, 0.6061, 0.8861], ["Hf", 0.3425, 0.9791, 0.5442], ["O", 0.7801, 0.7317, 0.5122], ["Si", 0.1591, 0.5737, 0.084], ["O", 0.8255, 0.9389, 0.9281], ["N", 0.1708, 0.4982, 0.7441], ["N", 0.1857, 0.2422, 0.0917], ["Hf", 0.4686, 0.6087, 0.1342], ["Hf", 0.958, 0.6663, 0.4873], ["O", 0.1236, 0.5, 0.2102], ["N", 0.9255, 0.856, 0.1477], ["Si", 0.52, 0.7722, 0.4083], ["N", 0.3976, 0.8587, 0.4173], ["O", 0.0209, 0.7067, 0.3284], ["Si", 0.6923, 0.8878, 0.9705], ["O", 0.761, 0.4514, 0.8835], ["Si", 0.2019, 0.4095, 0.8617], ["N", 0.4483, 0.5119, 0.5922], ["Hf", 0.6013, 0.1752, 0.4127], ["O", 0.4954, 0.6562, 0.3296], ["Hf", 0.2918, 0.8456, 0.775], ["Si", 0.7563, 0.0633, 0.6441], ["N", 0.082, 0.0567, 0.9985], ["O", 0.6736, 0.528, 0.4908], ["O", 0.8381, 0.1778, 0.6554], ["N", 0.8516, 0.5548, 0.62], ["Si", 0.2618, 0.793, 0.3927], ["Hf", 0.0385, 0.2015, 0.6663], ["O", 0.2978, 0.6225, 0.0824], ["N", 0.632, 0.6362, 0.7164], ["O", 0.7402, 0.7551, 0.9756], ["O", 0.831, 0.0086, 0.3298], ["Hf", 0.937, 0.1814, 0.3832], ["O", 0.6473, 0.9428, 0.0915], ["O", 0.1908, 0.9191, 0.4194], ["O", 0.7716, 0.2561, 0.4076], ["N", 0.0443, 0.0344, 0.2808], ["O", 0.365, 0.6913, 0.6991], ["O", 0.2444, 0.4104, 0.4707], ["N", 0.43, 0.9405, 0.6947], ["O", 0.2647, 0.1735, 0.3486], ["O", 0.5544, 0.1063, 0.2686], ["Hf", 0.8825, 0.1034, 0.962], ["O", 0.7504, 0.189, 0.899], ["O", 0.0742, 0.5371, 0.5332], ["Hf", 0.2562, 0.5505, 0.5932], ["Hf", 0.9883, 0.5537, 0.7388], ["Hf", 0.7681, 0.9013, 0.4526], ["N", 0.6657, 0.3531, 0.6448], ["O", 0.0117, 0.7205, 0.6545], ["O", 0.6946, 0.0542, 0.5124], ["O", 0.4554, 0.7903, 0.143], ["O", 0.4477, 0.1092, 0.4964], ["O", 0.858, 0.6366, 0.1862], ["Hf", 0.7701, 0.3153, 0.787], ["Si", 0.1084, 0.9988, 0.8667], ["Hf", 0.0099, 0.9016, 0.6679], ["Si", 0.4941, 0.6423, 0.6489], ["O", 0.4645, 0.1143, 0.8546], ["N", 0.6263, 0.8591, 0.3488], ["O", 0.5875, 0.9074, 0.8747], ["O", 0.8233, 0.9376, 0.6388], ["N", 0.8992, 0.5008, 0.3818], ["N", 0.0721, 0.8546, 0.8457], ["O", 0.443, 0.4666, 0.2225], ["O", 0.2305, 0.1746, 0.6192], ["N", 0.0052, 0.061, 0.7725], ["Hf", 0.2825, 0.8189, 0.1038], ["Hf", 0.9468, 0.7849, 0.9616], ["Hf", 0.3327, 0.2075, 0.7855], ["Si", 0.9148, 0.986, 0.2089], ["N", 0.0739, 0.6987, 0.0807], ["O", 0.0406, 0.2889, 0.2854], ["O", 0.6432, 0.0668, 0.7272], ["O", 0.6827, 0.4976, 0.256], ["N", 0.1315, 0.4685, 0.9841], ["O", 0.8766, 0.4141, 0.1575], ["Hf", 0.2053, 0.1086, 0.2025], ["Hf", 0.0396, 0.3625, 0.1139], ["N", 0.1496, 0.2601, 0.8333], ["O", 0.2381, 0.7587, 0.2619], ["Hf", 0.0763, 0.4354, 0.3834], ["Si", 0.5245, 0.3794, 0.5979], ["Si", 0.5277, 0.0066, 0.7894], ["Si", 0.0559, 0.9732, 0.4199], ["O", 0.3276, 0.9825, 0.1631], ["O", 0.9671, 0.8654, 0.4696], ["O", 0.2474, 0.0242, 0.8291], ["O", 0.9894, 0.3101, 0.5011]]}, "run_times": ["r²SCAN and HSE06 on the channel in our DFT code, 2 runs (3 to 12 atoms): 24 to 45 s each on 16 vCPUs (AMD EPYC, Intel Xeon).", "melt, quench and vibrations of the glass with PET-MAD, 6 runs (110 atoms): 1,594 to 2,235 s each on 4 vCPUs (AMD EPYC).", "r²SCAN relaxation of the glass in our DFT code, 6 runs (110 atoms): 132 to 493 s each on 16 vCPUs (AMD EPYC, Intel Xeon).", "levels of the glass in our DFT code, once with HSE06 and twice with dielectric-dependent PBE0, 6 runs (110 atoms): 408 to 631 s each on 16 vCPUs (AMD EPYC, Intel Xeon).", "melt and quench of the film with PET-MAD, 16 runs (143 atoms): 850 to 3,036 s each on 4 vCPUs (AMD EPYC, Intel Xeon).", "relaxation of the sheet on the film with PET-MAD and D3, 16 runs (179 atoms): 401 to 699 s each on 4 vCPUs (AMD EPYC).", "r²SCAN+rVV10 relaxation of the stack in our DFT code, 16 runs (179 atoms): 106 to 358 s each on 16 vCPUs (AMD EPYC, Intel Xeon)."]}